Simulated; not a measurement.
{"formula": "YCu6O8Cl", "space_group": "Fm-3m", "property": "relaxed structure and formation energy", "method": {"name": "r²SCAN", "program": "dft", "known_error": "On oxides and halides in our tests, it missed measured formation enthalpies by 0.07 eV per atom and volumes by 1% on average. Its competing phases and elements may have used one too. Put on one zero, their energies agreed within 0.13 meV per atom in nine of ten, but about one magnetic run in fifty ended in another state."}, "notes": ["A learned potential took the relaxation's first steps, and DFT finished it. No distortion of lower symmetry was looked for, except any that an order of spins or orbitals brings, so the crystal may be unstable against one.", "The hull is built from a list of measured and predicted phases of these elements, in the same method. Most of those were relaxed by a learned potential and then loosely by DFT, which in a few left the potential's cell as it was.", "In our tests the cohesive energies of 22 transition metals missed by 0.4 eV per atom on average, and a compound carries its elements' errors in proportion.", "The states at the Fermi level are averaged over about 0.1 eV.", "Our list of phases has no other structure of this formula, so none was compared.", "Without a U, r²SCAN can turn an insulating oxide or halide with moments into a metal.", "r²SCAN can give a metal moments that are too large, or that the real one lacks, and can choose the wrong order."], "values": {"formation_energy_eV_per_atom": -1.283, "energy_above_hull_meV_per_atom": 0, "cohesive_energy_eV_per_atom": 4.5, "band_gap_eV": 0.0, "states_at_fermi_level_per_eV_per_atom": 0.11, "unenhanced_sommerfeld_coefficient_mJ_per_K2_per_mol_of_atoms": 0.26, "density_g_per_cm3": 5.45, "volume_Å3_per_atom": 12.07, "magnetic_order": "ferrimagnetic", "kind_of_order_is_decided_in_this_method": true, "net_moment_μB_per_formula_unit": 2.0, "dimensions_of_bonding": 3, "is_polar": false, "nearest_neighbours_Å": {"Cu–O": 1.91, "Y–O": 2.3, "Cu–Cl": 3.24}, "neighbours": {"Y": "8 O at 2.30 Å [YO₈ cube]", "Cu": "4 O at 1.91 Å, 2 Y at 3.24 Å, 8 Cu at 3.24 Å and 2 Cl at 3.24 Å", "Cl": "12 Cu at 3.24 Å", "O": "3 Cu at 1.91 Å and 1 Y at 2.30 Å"}, "lowest_mixture_of_other_formulas": [{"formula": "YCu2O4", "space_group": "C2/c", "share_of_atoms": 0.438, "formation_energy_eV_per_atom": -1.91, "structure_is_from": "the Materials Project"}, {"formula": "Cu7O8Cl", "space_group": "Fm-3m", "share_of_atoms": 0.333, "formation_energy_eV_per_atom": -0.733, "structure_is_by_analogy": true}, {"formula": "CuO", "space_group": "C2/c", "share_of_atoms": 0.167, "formation_energy_eV_per_atom": -0.771, "structure_is_from": "the Materials Project"}, {"formula": "CuCl2", "space_group": "C2/m", "share_of_atoms": 0.062, "formation_energy_eV_per_atom": -0.755, "structure_is_from": "the Materials Project"}], "energy_above_that_mixture_meV_per_atom": -27}, "structure": {"cell": {"a": 9.177}, "sites": [["Y", "4a", 0, 0, 0], ["Cu", "24d", 0, 0.25, 0.25], ["Cl", "4b", 0.5, 0.5, 0.5], ["O", "32f", 0.1446, 0.1446, 0.1446]], "relaxed_in": "r²SCAN", "before_relaxation": {"source": "a calculated one from the Materials Project", "space_group": "Fm-3m", "cell": {"a": 9.293}, "sites": [["Y", "4a", 0, 0, 0], ["Cu", "24d", 0, 0.25, 0.25], ["Cl", "4b", 0.5, 0.5, 0.5], ["O", "32f", 0.1445, 0.1445, 0.1445]]}}, "notes_on_the_results": {"notes": ["The formation energy is relative to hcp Y (ferromagnetic in r²SCAN, unlike the real metal; the moments lower it by about 40 meV per atom), fcc Cu, Cl₂ molecules and O₂ molecules.", "The relaxed crystal is itself among the listed phases, one from the Materials Project, and the Materials Project or the COD lists a sample in its space group.", "In its magnetic order, a distortion strains the crystal by up to 0.4% and shifts atoms by up to 0.03 Å, which is averaged out in the structure that is given. Before that averaging, 5/6 of Cu has 4 O (2 at 1.90 and 2 at 1.91 Å) and 1/6 has 4 O at 1.93 Å."]}, "run_times": {"relaxation_and_ground_state": ["r²SCAN single point, 8 runs (16 atoms): from 7 s (5×5×5 k-mesh, light settings) to 18 s (5×5×5 k-mesh, spin-polarised, light settings) on 4 vCPUs (AMD EPYC), summing to 1.7 min.", "r²SCAN single point, 6 runs (spin-polarised, light settings): from 8 s (16 atoms, 5×5×5 k-mesh) to 43 s (32 atoms, 108 k-points) on 16 vCPUs (AMD EPYC), summing to 2.5 min.", "r²SCAN relaxation, 10 runs (spin-polarised): from 9 s (16 atoms, 6×6×6 k-mesh, 4 steps) to 2.6 min (32 atoms, 108 k-points, 7 steps) on 16 vCPUs (AMD EPYC), summing to 8.7 min.", "r²SCAN single point, 2 runs (32 atoms, 108 k-points, spin-polarised, light settings): 61 s to 12 min each on 16 vCPUs (AMD EPYC).", "r²SCAN single point with band energies, 5 runs (16 atoms, 8×8×8 k-mesh, spin-polarised): from 23 s (bands at 23 k-points) to 53 s (bands at 312 k-points) on 16 vCPUs (AMD EPYC), summing to 3.2 min.", "Together these used 7.3 vCPU-hours."]}}